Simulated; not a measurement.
{"material": "amorphous SiO₂/largely crystalline HfO₂ with an oxide layer of 50% In and 50% Sr", "family": "dipole layers between amorphous silica and largely crystalline hafnia", "design": {"dopant": "Sr", "codopant": "In", "share": 50}, "added_cations_1e14_per_cm2": {"In": 3.63, "Sr": 3.63}, "method": "Learned potentials made this structure. NEP89 quenched the two films, and PET-MAD relaxed them, and then, with every mass set to 25 u, melted the middle of the stack at 5000 K, held it at 3200 K for 4.5 ps, cooled it to 1400 K in 9 ps and then to 100 K, and relaxed it. r²SCAN at 500 eV (PAW, Γ point, dipole correction) then relaxed it for up to 12 steps, towards 0.12 eV/Å. Atoms tagged 0 stayed where the potentials put them, and those tagged 2 moved as one body. The undoped stacks' and crystalline oxides' values were calculated beforehand in the DFT code, with the same PAW files. A threshold shift is the vacuum step of a blank, which is the same stack with a layer of HfO₂, less this stack's.", "check_against_measurements": "This method missed its check: for six elements, differences between mean shifts were 0.32 V off, where 0.25 was allowed and predicting no change gives 0.44. That supports a large change's direction, and not its size. The other quantities are unchecked. No measured shift was compared for In. Measured with Sr alone, in other stacks: the most negative of five caps of unknown dose (Kirsch et al., Applied Physics Letters, 2008), whose shifts were 0.25 to 0.6 V in size (Sivasubramani et al., VLSI Symposium 2007).", "limits": "There is no silicon channel, gate metal or fixed charge, and the layer was put at the interface by hand. The potentials have no explicit long-range electrostatics. PET-MAD's energies favour large dipoles more than r²SCAN's do, so it probably exaggerates differences between layers. The slab's free faces can set its gap. The melt's height is fixed by an assumed volume for each oxide, which the added thickness mostly repeats.", "note": "This is one small glass. Its step scatters from glass to glass by 0.6 to 1.2 V, depending on the layer, so only the mean of many is a prediction. A state's shares are as the DFT code divides it among the atoms, and another division would give other shares.", "zero_of_the_shifts": "The blank only adds HfO₂ to HfO₂, which should shift nothing, yet its vacuum step lies 0.26 ± 0.05 V from that of the stack with no layer, for an unknown cause. So the zero of these shifts is unsure by about that much, and those from the blank were mostly more negative than the measured ones.", "threshold_shift_of_all_cells_V": {"mean": -0.814, "standard_error": 0.07, "cells": 127, "mean_from_the_stack_with_no_layer": -0.549}, "r2SCAN": {"vacuum_step_hafnia_less_silica_eV": -1.858, "slab_gap_eV": 3.224, "highest_filled_state_shares": {"Si": 0.05, "O": 0.94, "Hf": 0.0, "Sr": 0.02, "In": 0.0}, "lowest_empty_state_shares": {"Si": 0.02, "O": 0.57, "Hf": 0.1, "Sr": 0.03, "In": 0.29}, "threshold_shift_V": 0.466, "largest_force_left_eV_per_angstrom": 0.09, "dopants": {"In": {"effective_coordination_number": 4.45, "oxygen_bond_angstrom": 2.09, "share_of_its_oxygens_on_Si": 0.29, "share_of_its_oxygens_on_Hf": 0.64}, "Sr": {"effective_coordination_number": 5.84, "oxygen_bond_angstrom": 2.555, "share_of_its_oxygens_on_Si": 0.35, "share_of_its_oxygens_on_Hf": 0.61}}, "Si_O_Si_bridges": 45, "oxygens_on_one_Si": 6, "O_O_bonds": 0}, "structure_from_the_learned_potentials": {"cell_angstrom": [10.5, 10.5, 29.0], "elements": "Si O O O O O O O O O Si Si O Si O O O O O Si O O Si Si Si O O Si O O O O O Si Si Si Si O O O Si O Si O O Si O Si O O O O O O O Si Si O O Si O Si Si O O Si O O O O O Si Hf Hf O Hf Hf O O O Hf O Hf O O O O O O O O O O O Hf Hf O O O O O O O O O O O Hf O O O Hf O Hf Hf O Hf O O Hf O Hf Hf O O Hf O O Hf O O Hf Hf O Hf O O O Hf O Hf O O Hf O O O O O O Sr In O In O O Sr Sr Sr In In O", "tags": "010010000000111110100001100110100011110101010110101010110010011000011110111212122212222222211122112221121221121212111212122211122111212111121221111111111111111111", "positions_angstrom": [[1.001, 0.464, 6.333], [1.128, 9.208, 9.833], [0.733, 9.462, 5.706], [10.414, 1.648, 5.991], [2.705, 8.14, 11.598], [9.079, 9.995, 8.67], [3.467, 5.588, 7.545], [7.79, 6.24, 5.345], [2.524, 7.428, 5.72], [0.857, 7.606, 7.658], [3.625, 1.691, 6.796], [9.263, 5.832, 5.927], [8.74, 1.769, 12.613], [2.455, 6.856, 12.54], [6.226, 1.608, 12.486], [7.189, 3.966, 12.177], [6.985, 6.461, 11.732], [1.061, 4.887, 7.894], [2.308, 0.35, 11.35], [0.24, 6.236, 8.288], [2.949, 3.075, 7.283], [9.174, 3.035, 8.024], [0.988, 7.881, 6.055], [7.861, 5.185, 11.321], [2.908, 3.954, 11.283], [4.939, 6.402, 5.397], [7.831, 2.153, 5.967], [1.088, 1.422, 11.583], [0.194, 6.418, 9.897], [4.55, 7.909, 7.477], [4.724, 1.329, 10.505], [6.599, 3.22, 8.024], [0.977, 0.293, 7.939], [2.572, 4.368, 8.157], [7.496, 2.371, 11.844], [0.113, 10.347, 9.231], [10.22, 6.754, 11.455], [7.299, 9.006, 10.505], [10.41, 6.859, 5.335], [5.425, 8.344, 12.275], [3.802, 6.824, 6.512], [7.758, 2.324, 10.239], [9.294, 2.764, 6.401], [7.898, 4.828, 9.736], [5.089, 1.95, 6.129], [6.3, 7.831, 11.093], [3.009, 4.163, 9.692], [7.906, 3.385, 9.002], [1.611, 2.981, 11.466], [3.947, 0.714, 8.03], [4.144, 3.224, 12.061], [9.305, 6.053, 7.552], [0.032, 1.021, 10.392], [6.349, 5.993, 7.507], [0.895, 6.535, 12.578], [4.656, 1.657, 12.096], [7.565, 9.588, 9.001], [6.233, 4.165, 5.57], [9.547, 8.138, 11.736], [6.339, 5.727, 5.9], [6.504, 0.295, 8.775], [4.871, 0.304, 9.271], [2.554, 9.406, 10.606], [2.498, 0.951, 5.885], [7.126, 8.416, 7.982], [6.422, 2.822, 6.437], [9.533, 4.225, 5.675], [9.347, 5.409, 11.847], [5.596, 7.175, 9.771], [5.541, 7.073, 15.339], [3.99, 9.514, 9.824], [5.906, 7.376, 8.212], [2.175, 3.009, 19.402], [9.25, 1.388, 19.865], [0.656, 1.257, 13.149], [8.975, 7.056, 23.236], [7.308, 3.491, 17.176], [1.971, 8.31, 21.652], [3.929, 9.517, 19.926], [1.974, 0.336, 21.847], [3.724, 9.722, 22.136], [5.474, 8.31, 21.654], [5.508, 5.048, 19.186], [0.227, 5.906, 23.66], [3.724, 3.099, 23.607], [8.974, 5.584, 21.85], [0.224, 8.346, 23.609], [5.472, 3.06, 21.651], [7.22, 3.098, 23.606], [7.223, 8.349, 23.611], [3.725, 0.659, 23.66], [3.979, 4.012, 15.454], [8.11, 1.747, 18.266], [6.702, 5.495, 17.449], [3.724, 4.471, 22.136], [0.224, 9.721, 22.138], [6.216, 1.798, 16.3], [5.485, 9.209, 17.732], [0.225, 3.098, 23.605], [7.223, 0.659, 23.665], [1.974, 3.061, 21.651], [10.177, 10.072, 19.901], [0.293, 4.639, 20.068], [3.725, 5.908, 23.663], [4.593, 6.801, 19.087], [8.973, 8.31, 21.654], [5.476, 0.335, 21.846], [4.224, 2.307, 16.628], [1.038, 6.063, 16.17], [5.473, 5.585, 21.847], [8.566, 7.053, 15.423], [7.224, 9.721, 22.14], [10.103, 7.066, 19.011], [1.976, 7.056, 23.234], [6.972, 7.534, 16.457], [8.309, 9.114, 17.583], [7.583, 0.254, 16.596], [8.973, 0.334, 21.851], [3.101, 5.435, 11.979], [5.475, 1.806, 23.234], [7.269, 9.766, 20.073], [8.974, 1.807, 23.236], [5.473, 7.056, 23.236], [7.222, 5.91, 23.66], [5.323, 3.446, 17.981], [5.684, 8.403, 19.588], [2.158, 4.14, 17.799], [0.225, 0.659, 23.661], [1.975, 1.808, 23.234], [7.032, 9.369, 15.314], [0.42, 2.083, 19.386], [3.6, 9.982, 17.966], [7.222, 4.472, 22.135], [1.147, 9.431, 14.613], [0.225, 4.472, 22.135], [9.149, 4.427, 17.696], [7.298, 4.449, 19.991], [7.382, 7.128, 19.464], [8.886, 8.591, 19.39], [1.977, 5.586, 21.844], [9.082, 5.405, 19.399], [3.72, 8.35, 23.606], [8.973, 3.06, 21.652], [2.019, 4.248, 15.843], [3.283, 1.562, 18.428], [0.29, 3.961, 14.773], [9.066, 0.811, 15.511], [2.16, 2.24, 15.847], [8.022, 3.776, 15.333], [3.839, 0.298, 16.092], [2.057, 6.673, 19.349], [1.801, 7.844, 15.628], [3.055, 7.055, 14.031], [9.512, 2.437, 14.349], [3.655, 4.396, 20.022], [2.398, 8.529, 17.496], [9.245, 9.426, 13.688], [5.269, 5.38, 13.737], [4.871, 9.183, 14.284], [2.196, 0.686, 14.505], [9.531, 5.337, 15.74], [3.935, 0.858, 13.292]]}, "structure_after_r2SCAN": {"cell_angstrom": [10.5, 10.5, 29.0], "elements": "Si O O O O O O O O O Si Si O Si O O O O O Si O O Si Si Si O O Si O O O O O Si Si Si Si O O O Si O Si O O Si O Si O O O O O O O Si Si O O Si O Si Si O O Si O O O O O Si Hf Hf O Hf Hf O O O Hf O Hf O O O O O O O O O O O Hf Hf O O O O O O O O O O O Hf O O O Hf O Hf Hf O Hf O O Hf O Hf Hf O O Hf O O Hf O O Hf Hf O Hf O O O Hf O Hf O O Hf O O O O O O Sr In O In O O Sr Sr Sr In In O", "tags": "010010000000111110100001100110100011110101010110101010110010011000011110111212122212222222211122112221121221121212111212122211122111212111121221111111111111111111", "positions_angstrom": [[1.001, 0.464, 6.333], [1.222, 9.17, 9.795], [0.733, 9.462, 5.706], [10.414, 1.648, 5.991], [2.823, 8.127, 11.601], [9.079, 9.995, 8.67], [3.467, 5.588, 7.545], [7.79, 6.24, 5.345], [2.524, 7.428, 5.72], [0.857, 7.606, 7.658], [3.625, 1.691, 6.796], [9.263, 5.832, 5.927], [8.944, 1.929, 12.621], [2.514, 6.83, 12.512], [6.378, 1.65, 12.432], [7.323, 4.037, 12.16], [7.175, 6.526, 11.632], [1.061, 4.887, 7.894], [2.43, 0.318, 11.27], [0.24, 6.236, 8.288], [2.949, 3.075, 7.283], [9.174, 3.035, 8.024], [0.988, 7.881, 6.055], [8.015, 5.217, 11.28], [2.957, 3.944, 11.212], [4.939, 6.402, 5.397], [7.831, 2.153, 5.967], [1.226, 1.37, 11.53], [0.261, 6.445, 9.896], [4.55, 7.909, 7.477], [4.803, 1.423, 10.424], [6.599, 3.22, 8.024], [0.977, 0.293, 7.939], [2.572, 4.368, 8.157], [7.67, 2.448, 11.86], [0.145, 10.293, 9.232], [10.289, 6.863, 11.431], [7.247, 9.058, 10.516], [10.41, 6.859, 5.335], [5.461, 8.164, 12.334], [3.802, 6.824, 6.512], [7.825, 2.339, 10.245], [9.294, 2.764, 6.401], [7.995, 4.839, 9.709], [5.089, 1.95, 6.129], [6.329, 7.824, 11.069], [3.086, 4.102, 9.634], [7.906, 3.385, 9.002], [1.696, 2.934, 11.404], [3.947, 0.714, 8.03], [4.265, 3.341, 11.971], [9.305, 6.053, 7.552], [0.098, 0.946, 10.417], [6.349, 5.993, 7.507], [0.915, 6.792, 12.652], [4.814, 1.803, 11.987], [7.565, 9.588, 9.001], [6.233, 4.165, 5.57], [9.6, 8.255, 11.608], [6.339, 5.727, 5.9], [6.504, 0.295, 8.775], [4.903, 0.33, 9.248], [2.652, 9.366, 10.572], [2.498, 0.951, 5.885], [7.126, 8.416, 7.982], [6.422, 2.822, 6.437], [9.533, 4.225, 5.675], [9.486, 5.474, 11.844], [5.607, 7.154, 9.773], [6.004, 7.613, 15.245], [4.111, 9.507, 9.835], [5.906, 7.376, 8.212], [3.001, 3.381, 19.118], [10.13, 1.641, 19.574], [0.908, 1.219, 13.124], [9.924, 7.35, 22.944], [8.073, 3.735, 16.968], [2.92, 8.605, 21.36], [4.859, 9.839, 19.686], [2.924, 0.63, 21.554], [4.673, 10.017, 21.843], [6.423, 8.605, 21.362], [6.398, 5.418, 18.928], [1.176, 6.201, 23.367], [4.673, 3.394, 23.314], [9.923, 5.878, 21.558], [1.173, 8.64, 23.316], [6.422, 3.354, 21.358], [8.169, 3.393, 23.314], [8.172, 8.643, 23.319], [4.674, 0.954, 23.368], [4.657, 4.228, 15.111], [8.905, 2.026, 18.055], [7.502, 5.856, 17.163], [4.673, 4.765, 21.843], [1.173, 10.015, 21.846], [6.926, 2.056, 16.15], [6.38, 9.647, 17.487], [1.174, 3.392, 23.312], [8.172, 0.953, 23.373], [2.924, 3.355, 21.358], [11.086, 10.337, 19.58], [1.276, 4.912, 19.747], [4.674, 6.203, 23.37], [5.506, 7.177, 18.804], [9.922, 8.605, 21.362], [6.425, 0.629, 21.554], [4.902, 2.683, 16.429], [1.63, 6.238, 16.15], [6.422, 5.879, 21.555], [9.126, 7.269, 15.042], [8.173, 10.016, 21.848], [11.018, 7.332, 18.757], [2.925, 7.35, 22.942], [7.631, 7.824, 16.192], [9.084, 9.278, 17.299], [8.285, 0.508, 16.466], [9.922, 0.629, 21.559], [2.936, 5.438, 11.8], [6.424, 2.1, 22.942], [8.22, 10.096, 19.786], [9.923, 2.101, 22.943], [6.423, 7.35, 22.944], [8.172, 6.204, 23.368], [6.116, 3.833, 17.71], [6.61, 8.763, 19.314], [3.195, 4.37, 17.427], [1.174, 0.953, 23.368], [2.924, 2.102, 22.941], [7.816, 9.681, 15.066], [1.267, 2.39, 19.08], [4.442, 10.319, 17.738], [8.172, 4.766, 21.843], [1.79, 9.509, 14.598], [1.174, 4.766, 21.842], [9.932, 4.707, 17.412], [8.209, 4.742, 19.684], [8.274, 7.424, 19.268], [9.794, 8.844, 19.083], [2.926, 5.88, 21.551], [10.014, 5.659, 19.103], [4.669, 8.644, 23.313], [9.922, 3.354, 21.359], [2.691, 4.546, 15.481], [4.086, 1.86, 18.248], [0.942, 4.192, 14.447], [9.811, 1.091, 15.47], [2.772, 2.538, 15.664], [8.697, 4.045, 15.119], [4.541, 0.644, 15.891], [2.987, 6.999, 19.146], [2.546, 7.975, 15.612], [3.233, 6.716, 13.978], [10.052, 2.661, 14.154], [4.546, 4.753, 19.743], [3.26, 8.808, 17.355], [9.92, 9.442, 13.685], [5.668, 5.907, 13.628], [5.722, 9.807, 13.997], [2.576, 0.871, 14.525], [10.198, 5.608, 15.399], [4.094, 0.948, 13.118]]}, "run_times": ["melt and quench of 2 cells with the learned potential PET-MAD, 64 runs (162 atoms): 3,182 to 5,678 s each on 4 vCPUs (AMD EPYC, Intel Xeon).", "r²SCAN relaxation, 128 runs (162 atoms): 132 to 921 s each on 16 vCPUs (AMD EPYC, Intel Xeon).", "HSE06 single point, 4 runs (162 atoms): 503 to 770 s each on 16 vCPUs (AMD EPYC)."]}